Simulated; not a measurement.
{"formula": "Ba2InTaO6", "space_group": "Fm-3m", "property": "surface energy and band edges", "of": {"face": "(1 1 1)", "termination": "half a plane of In, with BaO3 at 1.24 Å beneath it as cut"}, "method": {"name": "r²SCAN on a slab, with HSE06 for the band edges that are marked so", "program": "dft", "known_error": "In our tests on ten faces, ionisation energies were on average 0.4 eV off in HSE06 and 0.8 in r²SCAN, and up to 1.1 and 1.7 too low (MgO), and seven faces' affinities 0.3 and 0.4 eV off on average, and up to 0.9 and 1.2; the surface energy is untested."}, "notes": ["The band edges are the crystal's own, and leave out the face's states in the gap.", "The cut leaves half of one plane on each side, and a face that ends in a whole plane can have very different values.", "The cut breaks 20.1 Ba–O (2.94 Å) and 10.0 In–O (2.16 Å) bonds per nm², for the two new faces together.", "The slab is bare and stoichiometric. A learned potential (PET-OMat) chose its cut and starting positions, from which r²SCAN relaxed it, with its middle held. A reconstruction may have been missed.", "The values leave out spin–orbit coupling.", "The remaining notes are on the crystal's structure and ground state.", "In a wide-gap oxide of Ti, V, Nb, Ta, Mo or W, the gap in r²SCAN is typically 0 to 15% below the measured edge of absorption, by our tests."], "values": {"surface_energy_J_per_m2": 1.66, "ionisation_energy_eV": 4.44, "electron_affinity_eV": -0.36, "ionisation_energy_hse06_eV": 5.0, "electron_affinity_hse06_eV": -0.92, "gap_at_face_eV": 1.37, "filled_surface_states_above_valence_top_eV": 0.19, "empty_surface_states_below_conduction_bottom_eV": 3.25, "tensile_surface_stress_averaged_over_directions_N_per_m": -1.2, "outer_atoms_move_out_from_slab_middle_A": {"In": -0.43}}, "structure": {"cell": {"a": 8.305}, "sites": [["Ba", "8c", 0.25, 0.25, 0.25], ["In", "4a", 0, 0, 0], ["Ta", "4b", 0.5, 0.5, 0.5], ["O", "24e", 0.2604, 0, 0]], "relaxed_in": "r²SCAN", "starting_structure": "a calculated one from the Materials Project", "slab": {"atoms": 100, "thickness_A": 24.0, "surface_cell": {"a": 5.87, "b": 10.17, "gamma": 90.0}}}, "ground_state": {"method": "r²SCAN", "program": "dft", "energy_above_hull_meV_per_atom": 0, "magnetic_order": "none"}, "run_times": {"this_property": ["The learned potential PET-OMat, first guess at the structure, which DFT may not use (10 atoms): 8 s on 4 vCPUs (AMD EPYC).", "The learned potential PET-OMat, screening and relaxations of candidate slabs, 3 runs (at most 128 atoms): from 85 s (1 face) to 6.2 min (8 faces) on 16 vCPUs (AMD EPYC), summing to 9.1 min.", "r²SCAN single point, 9 runs: from 11 s (10 atoms, 96 k-points) to 49 s (50 atoms, 16 k-points, cell with vacuum) on 4 vCPUs (AMD EPYC), summing to 4.1 min.", "r²SCAN single point, 4 runs (cell with vacuum): from 18 s (60 atoms, 6 k-points) to 42 s (100 atoms, 8 k-points) on 16 vCPUs (AMD EPYC), summing to 1.8 min.", "r²SCAN relaxation in a fixed cell, 6 runs (cell with vacuum): from 12 s (30 atoms, 9 k-points, 6 steps) to 75 s (100 atoms, 6 k-points, 8 steps) on 16 vCPUs (AMD EPYC), summing to 3.3 min.", "r²SCAN single point with band energies, 3 runs (cell with vacuum): from 36 s (50 atoms, 16 k-points, bands at 17 k-points) to 1.9 min (100 atoms, 8 k-points, bands at 18 k-points) on 16 vCPUs (AMD EPYC), summing to 3.6 min.", "r²SCAN single point with band energies (10 atoms, 4×4×4 k-mesh, bands at 1 k-point): 7 s on 4 vCPUs (AMD EPYC).", "HSE06 single point with band energies (10 atoms, 4×4×4 k-mesh, bands at 1 k-point): 12 s on 16 vCPUs (AMD EPYC).", "HSE06 single point, 3 runs (cell with vacuum): from 3.0 min (30 atoms, 9 k-points) to 22 min (60 atoms, 6 k-points) on 16 vCPUs (AMD EPYC), summing to 31 min.", "Together these used 13 vCPU-hours.", "These runs were for 3 cuts of its faces together."]}}